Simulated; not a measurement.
{"step": "CH2C(O)CHC(C)O* + O* → CH2C(O)CC(C)O* + OH*", "face": "Mo(321)", "about": "Part of a network of reactions for the thermal atomic layer deposition of Mo on itself. The slab was cut from the crystal at rev-vdW-DF2's lattice (a = 3.149 Å), and is 8.2 Å thick, with its lowest 45% of atoms held. It has narrow (110) terraces, between close-packed steps. In rev-vdW-DF2's tests of this slab with Cl, CO and an adatom, a finer k-mesh than the energies' moved an energy of adsorption by up to 0.02 eV (0.9%), a wider cell (where the site was the same) by 0.010 eV (0.5%), and more held layers by 0.007 eV (0.4%), where the percentages are of those energies' mean size.", "method": "Plane-wave PAW DFT in our DFT code. rev-vdW-DF2 made the structures and vibrations, from starts that learned potentials proposed, and r²SCAN+rVV10, optB88-vdW and RPBE are single points on those structures. optB88-vdW is close kin to rev-vdW-DF2, so their agreement shows little, and RPBE has no dispersion, so it binds large fragments too weakly. A star marks what is adsorbed. Each fragment is alone in its cell on a clean face, where a film that grows is crowded and rough. Energies are electronic, with no zero-point energy unless they say so. The slab is Mo66, with its lowest 30 atoms held, in a cell of 1.11 nm² by 25 Å, with a dipole correction. Its k-mesh is 2×2 shifted for structures and 3×3 for energies, which are extrapolated from a Gaussian smearing of 0.2 eV. Each energy had a search for lower electronic states. rev-vdW-DF2's also tested for a magnet, and the other methods have spin only where it found one. Wavenumbers are with the slab held still, so by the reduced mass the stretch of a bond to one of its atoms is too low, by up to about half where that atom is much the lighter. Reactants and products are each at their lowest found, and apart, from runs that aren't among those timed here. Atoms count as bonded within 1.22 times the sum of their covalent radii plus 0.1 Å, and hollows of different stacking aren't told apart.", "search": "The learned potential PET-MAD began 18 scans and 40 guesses with the bonds half made, and refined the lowest, which it also tried at 24 other places. Another learned potential climbed from 32 copies of the lowest tops. DFT tried 1 of the lowest paths, and a lower one may exist. Moves between sites and conformers are taken to be faster than the step. One calculator jumped between all these structures, which is the likely cause of any warning on its trajectory's energy.", "known_errors": ["Against 15 barriers of small molecules on Ru, Rh, Ir and NiAl, derived from measurements (three are those of functionals that match molecular beams, one of them RPBE), the mean absolute error was 0.41 eV (46% of the mean size) in rev-vdW-DF2, 0.50 (55%) in r²SCAN+rVV10, 0.35 (39%) in optB88-vdW and 0.16 (18%) in RPBE. On average rev-vdW-DF2 put the 7 from the gas 0.56 eV (77%) too low, the 5 splittings on the surface 0.29 eV (31%) too low and the 3 recombinations 0.28 eV (22%) too high. In rev-vdW-DF2, 29 differences between them of over 0.2 eV (0.87 on average) were 58% off, and 86% had the right sign. So rev-vdW-DF2 missed our pass mark (0.2 eV and 25%, with differences under 50% off and 85% right in sign). RPBE met it. Trends between faces are barely tested. No measured case had a halogen, a precursor or a large ligand, or was on Mo or a silicide.", "A random 162 steps were searched again on PET-MAD alone, about three times as hard and from another seed. In rev-vdW-DF2 its top was over 0.1 eV lower (about 14% of a typical barrier) in 24, and that much higher in 11. Only 10 of the lower ones were converged saddles that lead to the products, and those were at most 0.5 eV lower.", "As a test of the program alone, VASP made r²SCAN+rVV10 single points on the same structures for 1099 steps of smaller fragments without spin. Its barriers differed from our DFT code's by a mean 0.004 eV (0.6% of their mean size), and by at most 0.03."], "outcome": "The top is a saddle that was converged on DFT's forces, with a negative curvature along its mode. DFT relaxations from its two sides gave the structures before and after it. Those could stop at 0.05 eV/Å, so either may be a shelf and no true minimum.", "top_above_the_reactants_eV": {"rev-vdW-DF2": 1.67, "r²SCAN+rVV10": 1.75, "optB88-vdW": 1.73, "RPBE": 1.77, "range": "0.10 eV, 6% of their mean size (0.08 eV without RPBE)"}, "reaction_energy_eV": {"rev-vdW-DF2": 0.74, "r²SCAN+rVV10": 0.75, "optB88-vdW": 0.9, "RPBE": 0.78, "range": "0.16 eV, 20% of their mean size (0.16 eV without RPBE)", "signs": "agree"}, "rates": {"about": "By transition-state theory, at kT/h over the highest in free energy of the top and the two sides, with no tunnelling, diffusion or count of equivalent paths. Where two fragments meet, a constant is per site, and is to be multiplied by both coverages. The adsorbate's atoms vibrate harmonically on a rigid slab, with imaginary modes and those under 50 cm⁻¹ raised to that, which understates the entropy of what is loosely bound.", "°C": [200, 300, 400], "forward": {"rev-vdW-DF2_zero_point_change_to_the_top_eV": -0.16, "rev-vdW-DF2_prefactor_over_the_top_at_300_°C_per_s": "1.2e+13", "log10_rate_constant_per_s": {"rev-vdW-DF2": [-3.1, -0.2, 1.8], "r²SCAN+rVV10": [-4.0, -0.9, 1.2], "optB88-vdW": [-3.7, -0.7, 1.4], "RPBE": [-4.2, -1.1, 1.0], "range": [1.1, 0.9, 0.8], "range_without_RPBE": [0.9, 0.7, 0.6]}}, "backward": {"rev-vdW-DF2_zero_point_change_to_the_top_eV": -0.11, "rev-vdW-DF2_prefactor_over_the_top_at_300_°C_per_s": "7.0e+12", "log10_rate_constant_per_s": {"rev-vdW-DF2": [4.0, 5.6, 6.7], "r²SCAN+rVV10": [3.3, 5.0, 6.2], "optB88-vdW": [5.2, 6.6, 7.5], "RPBE": [3.4, 5.1, 6.3], "range": [1.9, 1.6, 1.3], "range_without_RPBE": [1.9, 1.6, 1.3]}}}, "in_rev-vdW-DF2": {"apart": {"CH2C(O)CHC(C)O*": "C to 3 Mo (×2); O to 1 Mo; C to 1 Mo (×3); O to 3 Mo", "O*": "O to 3 Mo", "CH2C(O)CC(C)O*": "C to 4 Mo; C to 3 Mo; O to 2 Mo (×2); C to 2 Mo (×2); C to 1 Mo; H to 1 Mo", "OH*": "O to 2 Mo"}, "along_the_path": {"before": {"eV_against_the_top_on_the_structures_mesh": -1.44, "parting_C4–H5_Å": 1.1, "forming_H5–O11_Å": 2.34, "bonded": "C to 4 Mo; C to 2 Mo; O to 2 Mo (×2); C to 1 Mo (×2); O to 3 Mo"}, "top": {"eV_against_the_top_on_the_structures_mesh": 0.0, "parting_C4–H5_Å": 1.6, "forming_H5–O11_Å": 1.16, "bonded": "C to 4 Mo; C to 3 Mo; O to 2 Mo (×2); C to 1 Mo (×2); H to 1 Mo; O to 3 Mo"}, "after": {"eV_against_the_top_on_the_structures_mesh": -0.81, "parting_C4–H5_Å": 3.93, "forming_H5–O11_Å": 0.97, "bonded": "C to 4 Mo; C to 3 Mo; O to 2 Mo (×3); C to 2 Mo; C to 1 Mo"}}, "at_the_top": {"bonds_to_the_slab_Å": {"C1–Mo(s)": [2.12, 2.17, 2.22, 2.38], "C2–Mo(s)": [2.4, 2.61, 2.66], "O3–Mo(s)": [2.12, 2.19], "C4–Mo(s)": [2.26], "H5–Mo(s)": [2.15], "C7–Mo(s)": [2.36], "O10–Mo(s)": [2.16, 2.18], "O11–Mo(s)": [2.12, 2.13, 2.31]}, "own_bonds_Å": {"C1–C2": 1.44, "C2–O3": 1.4, "C2–C4": 1.45, "C4–C6": 1.44, "C6–C7": 1.43, "C6–O10": 1.37, "H5–O11": 1.16}, "bader_charge_e": -3.45, "bader_charges_e": {"C1": -0.89, "C2": 0.36, "O3": -1.05, "C4": -0.38, "C6": 0.5, "C7": -0.24, "O10": -1.14, "O11": -1.15}, "work_function_eV": {"clean": 4.45, "with_it": 4.57}, "d_band_centre_of_the_bonded_atoms_when_clean_eV": -0.18, "largest_move_of_a_slab_atom_Å": 0.18, "wavenumbers_cm-1": "1205i 159 184 230 244 306 319 321 347 372 385 414 429 460 491 555 570 588 608 711 809 842 883 971 1092 1134 1174 1250 1312 1362 1408 2985 3075", "structure_Å": "C1 0.00 0.00 0.16; C2 -1.06 0.54 0.96; O3 -1.90 -0.42 1.54; C4 -1.27 1.97 1.08; H5 -0.06 2.95 1.42; C6 -2.57 2.53 1.33; C7 -2.82 3.92 1.55; H8 -2.03 4.45 2.10; H9 -3.83 4.17 1.89; O10 -3.65 1.70 1.24; O11 0.74 3.77 1.17; Mo(s) 0.64 -1.31 -1.45; Mo(s) -1.40 0.70 -1.42; Mo(s) 1.58 1.11 -0.71; Mo(s) -1.37 -1.95 0.07; Mo(s) -3.44 -0.15 0.11; Mo(s) -0.49 3.15 -0.69; Mo(s) -2.48 4.90 -0.57; Mo(s) -5.45 1.77 0.04; Mo(s) 0.52 5.55 0.03; Mo(s) 2.51 3.44 0.03"}}, "run_times": ["a search for a fragment's poses with the learned potential PET-MAD (76 atoms): 698 s on 16 vCPUs (Intel Xeon).", "a search for a step's saddles with the learned potential PET-MAD (77 atoms): 720 s on 16 vCPUs (Intel Xeon).", "rev-vdW-DF2 search for a saddle and its ends in our DFT code, with the learned potential PET-MAD choosing the steps (77 atoms): 415 s on 16 vCPUs (AMD EPYC).", "rev-vdW-DF2 relaxation of a slab in our DFT code (66 atoms): 29 s on 16 vCPUs (AMD EPYC).", "rev-vdW-DF2 single point on a slab in our DFT code, with a search for lower electronic states, 3 runs (66 to 77 atoms): 16 to 1,080 s each on 16 vCPUs (AMD EPYC, Intel Xeon).", "r²SCAN+rVV10 single point on a slab in our DFT code, with a search for lower electronic states, 2 runs (66 to 77 atoms): 117 to 193 s each on 16 vCPUs (AMD EPYC).", "optB88-vdW single point on a slab in our DFT code, with a search for lower electronic states, 2 runs (66 to 77 atoms): 36 to 61 s each on 16 vCPUs (AMD EPYC).", "RPBE single point on a slab in our DFT code, with a search for lower electronic states, 2 runs (66 to 77 atoms): 34 to 92 s each on 16 vCPUs (AMD EPYC, Intel Xeon).", "searches for saddles and their ends with a learned potential, and not DFT (77 atoms): 9 s on one shared H100.", "rev-vdW-DF2 force constants of an adsorbate by finite differences in our DFT code, 2 runs (77 atoms): 389 to 830 s each on 16 vCPUs (AMD EPYC, Intel Xeon)."]}